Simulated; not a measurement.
{"formula": "Tl2BaRuF8", "space_group": "P2/m", "property": "effective masses", "method": {"name": "r²SCAN without spin–orbit coupling or phonons, as the bare bands' conductivity masses, averaged over each edge's carriers at 300 K", "program": "Our DFT code and BoltzTraP2 26.3.1"}, "notes": ["A carrier's mass is the harmonic mean over directions.", "The distance to the next band is the least at one k-point, among the states within 0.1 eV of the edge.", "Spin–orbit coupling on its heavy atoms can change the masses markedly.", "The moments are held in their order, which a real crystal may have lost at 300 K. Another order, even of nearly the same energy, can halve or double a heavy mass.", "Values are capped at 50 mₑ. A heavier mass is only rough, and the interpolation's noise can make it far too light.", "The remaining notes are on the crystal's structure and ground state.", "The magnetic orders were compared without spin–orbit coupling, which is strong on Ru, and can change which is lowest.", "r²SCAN can choose the wrong magnetic order, or give one to a crystal that really has none."], "caution": "Some of these results are doubtful; see the notes after them.", "structure": {"cell": {"a": 4.514, "b": 7.799, "c": 6.36, "beta": 95.07}, "sites": [["Tl", "2i", 0, 0.2608, 0], ["Ba", "1g", 0.5, 0, 0.5], ["Ru", "1h", 0.5, 0.5, 0.5], ["F", "2m", -0.0066, 0, 0.2602], ["F", "2n", 0.1365, 0.5, 0.3339], ["F", "4o", 0.3997, 0.3107, 0.6857]], "relaxed_in": "r²SCAN", "starting_structure": "a calculated one from the Alexandria database"}, "values": {"electron_mass_mₑ": 20, "electron_masses_by_direction_mₑ": {"along a": 6.8, "along b": "over 50", "normal to the ab plane": "over 50"}, "electron_density_of_states_mass_mₑ": 14, "effective_density_of_conduction_states_at_300_K_per_cm3": 1.3e+21, "distance_to_the_next_conduction_band_of_its_spin_eV": 0.0, "hole_mass_mₑ": 12, "hole_masses_by_direction_mₑ": {"along b": 4.0, "along a": "over 50", "normal to the ab plane": "over 50"}, "hole_density_of_states_mass_mₑ": 13, "effective_density_of_valence_states_at_300_K_per_cm3": 1.2e+21, "distance_to_the_next_valence_band_of_its_spin_eV": 0.67}, "ground_state": {"method": "r²SCAN", "program": "our DFT code", "energy_above_hull_meV_per_atom": 68, "magnetic_order": "antiferromagnetic"}, "repeats": [{"of": "a calculation of effective masses", "report": ["Carrier masses, on the structure that our DFT code relaxed, by BoltzTraP2 on VASP's bands in r²SCAN without spin–orbit coupling, whose gap is 0.88 eV. They are averaged over the carriers in all of a band edge's valleys at 300 K, with one relaxation time.", "Electrons: 6.83 mₑ along a, 270 along b and 2200 normal to the ab plane, with a harmonic mean of 19.9. Their density-of-states mass, with all bands and valleys, is 14.0 mₑ. At the edge's own wavevector, the next band of its spin lies 0.03 eV higher. Among the states within 0.1 eV of the edge, that vertical distance falls to zero.", "Holes: 4.00 mₑ along b, 560 along a and 16000 normal to the ab plane, with a harmonic mean of 11.9. Their density-of-states mass, with all bands and valleys, is 12.9 mₑ. At the edge's own wavevector, the next band of its spin lies 0.69 eV lower. Among the states within 0.1 eV of the edge, that vertical distance falls to about 0.67 eV.", "A mass over 50 mₑ is only rough, and the interpolation's noise can make it far too light.", "The magnetic cell is twice as large as the crystal's primitive cell. That folds the bands, so the next band can be the same one, brought from another wavevector.", "Each run chooses its own uniform k-mesh, which here has 120 points, so part of any difference from another run may be the mesh's."], "run_times": {"this_calculation": ["BoltzTraP2, band interpolation and Boltzmann transport (24 atoms, 6 bands, 156 irreducible k-points): 5 s on 4 vCPUs (Intel Xeon)."]}}], "notes_on_the_results": {"notes": ["Electrons: 6.80 mₑ along a, 260 along b and 2000 normal to the ab plane, with a harmonic mean of 19.8. Their density-of-states mass, with all bands and valleys, is 13.9 mₑ. At the edge's own wavevector, the next band of its spin lies 0.04 eV higher. Among the states within 0.1 eV of the edge, that vertical distance falls to zero.", "Holes: 4.01 mₑ along b, 560 along a and 18000 normal to the ab plane, with a harmonic mean of 11.9. Their density-of-states mass, with all bands and valleys, is 12.9 mₑ. At the edge's own wavevector, the next band of its spin lies 0.70 eV lower. Among the states within 0.1 eV of the edge, that vertical distance falls to about 0.67 eV.", "The gap of these bands, 0.87 eV, is well under HSE06's, 2.64, so their edges may be other states than the real ones, or have other shapes.", "The magnetic cell is twice as large as the crystal's primitive cell. That folds the bands, so the next band can be the same one, brought from another wavevector.", "The remaining notes are on the crystal's structure and ground state.", "Without a U, the gap in r²SCAN of a compound with moments on an open d shell can be several times too narrow."], "on_the_method": {"known_error": "We have no test on magnets or on bands as narrow as its electrons' and holes', whose masses depend strongly on the functional, and whose real carriers often hop as small polarons."}}, "run_times": {"this_property": ["Our DFT code, r²SCAN single point with band energies, 4 runs (24 atoms, 96 k-points, spin-polarised): from 37 s (bands at 44 k-points) to 2.6 min (bands at 320 k-points) on 16 vCPUs, summing to 5.9 min.", "BoltzTraP2, band interpolation and Boltzmann transport (24 atoms, 6 bands, 156 irreducible k-points): 3 s on 4 vCPUs (AMD EPYC).", "Together these used 95 vCPU-minutes."]}}